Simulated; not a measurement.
{"formula": "C6H4CdN4S2", "space_group": "P2_1/m", "property": "Seebeck coefficient against doping and temperature", "of": {"carriers": "holes"}, "method": {"name": "Boltzmann equation at a constant relaxation time, on r²SCAN's bands with spin–orbit coupling and without rVV10", "program": "The DFT code and BoltzTraP2 26.3.1", "known_error": "In our only tests with gaps over 1 eV in r²SCAN, on three oxides and TiCoSb, whose gaps reach 2.2 eV, it fell short of all 14 measured coefficients, typically by a third. Our checks add no k-points between the lines that a note describes, so a value can occasionally be off by several times what they show, above all where many bands cross near an edge, as in a supercell."}, "notes": ["Each mass is that of one parabolic band with as many holes and the same conductivity or Seebeck coefficient.", "The values without an axis are for grains of all orientations side by side. In so low a symmetry the axes are the conductivity's principal ones, which are found anew at each doping and temperature.", "While one sign of carrier conducts, the coefficient depends on how the relaxation time changes with energy, and not on its length. The second set of values has scattering in proportion to the density of states, which in doped crystals missed measurements by more, nearly always falling short, and sometimes had the wrong sign.", "The highest power factor is sought among the dopings of 10¹⁷ to 10²¹ per cm³ that give the coefficient the carriers' own sign, and leave the Fermi level within 0.5 eV of the gap.", "Doping only moves the Fermi level in the static crystal's bands, which is crude at 10²¹ per cm³. Phonon drag and polarons are left out, and whether the crystal can be so doped or so heated isn't calculated.", "The remaining notes are on the crystal's structure and ground state.", "The gap in r²SCAN+rVV10 is typically 20 to 30% too narrow, by our tests."], "structure": {"cell": {"a": 5.562, "b": 12.391, "c": 6.89, "beta": 104.61}, "sites": [["Cd", "2a", 0, 0, 0], ["C", "2e", 0.1017, 0.25, 0.1157], ["C", "2e", 0.5405, 0.25, 0.3883], ["C", "4f", 0.4214, 0.1548, 0.315], ["C", "4f", 0.4382, 0.0963, 0.8096], ["N", "4f", 0.2019, 0.1548, 0.1788], ["N", "4f", 0.3515, 0.6007, 0.1022], ["H", "2e", 0.718, 0.25, 0.4985], ["H", "2e", 0.9246, 0.25, 0.0045], ["H", "4f", 0.5026, 0.0769, 0.3641], ["S", "4f", 0.1488, 0.0874, 0.6842]], "relaxed_in": "r²SCAN+rVV10", "starting_structure": "a measured one from the Crystallography Open Database"}, "values": {"net_doping_per_cm3": [1e+18, 1e+19, 1e+20, 1e+21], "seebeck_coefficient_microvolt_per_K": {"300 K": [658, 460, 268, 105], "600 K": [738, 540, 342, 149], "900 K": [770, 572, 374, 175]}, "seebeck_coefficient_with_scattering_by_density_of_states_microvolt_per_K": {"300 K": [583, 385, 193, 56], "600 K": [684, 486, 290, 113], "900 K": [735, 537, 340, 150]}, "seebeck_coefficient_by_axis_microvolt_per_K": {"best conducting": {"300 K": [645, 447, 255, 91], "600 K": [722, 524, 326, 132], "900 K": [753, 555, 356, 157]}, "second": {"300 K": [684, 486, 295, null], "600 K": [null, null, null, null], "900 K": [null, null, null, null]}, "third": {"300 K": [667, 469, 274, 106], "600 K": [748, 550, 352, 162], "900 K": [789, 590, 392, 197]}}, "conductivity_over_relaxation_time_1e18_per_ohm_m_s": {"300 K": [0.012, 0.12, 1.2, 9.8], "600 K": [0.0089, 0.089, 0.88, 7.6], "900 K": [0.0068, 0.068, 0.67, 6.0]}, "conductivity_over_relaxation_time_by_axis_1e18_per_ohm_m_s": {"best conducting": {"300 K": [0.024, 0.24, 2.3, 17], "600 K": [0.015, 0.15, 1.5, 12], "900 K": [0.011, 0.11, 1.1, 8.9]}, "second": {"300 K": [0.01, 0.1, 1.0, null], "600 K": [null, null, null, null], "900 K": [null, null, null, null]}, "third": {"300 K": [0.0028, 0.028, 0.28, 2.3], "600 K": [0.0022, 0.022, 0.21, 1.9], "900 K": [0.0018, 0.018, 0.17, 1.6]}}, "fermi_level_below_the_valence_band_top_eV": {"300 K": [-0.13, -0.07, -0.01, 0.08], "600 K": [-0.33, -0.21, -0.09, 0.05], "900 K": [-0.55, -0.37, -0.19, 0.01]}, "conductivity_mass_in_electron_masses": {"300 K": [2.3, 2.3, 2.3, 2.9], "600 K": [3.2, 3.2, 3.2, 3.7], "900 K": [4.1, 4.2, 4.2, 4.7]}, "seebeck_mass_in_electron_masses": {"300 K": [3.6, 3.6, 3.7, 3.8], "600 K": [3.3, 3.3, 3.3, 3.0], "900 K": [2.8, 2.8, 2.8, 2.6]}, "highest_power_factor_over_relaxation_time_1e10_W_per_m_K2_s": {"300 K": 12, "600 K": 18, "900 K": 18}, "doping_at_that_power_factor_per_cm3": {"300 K": 5e+20, "600 K": 7e+20, "900 K": 8e+20}, "seebeck_coefficient_at_that_power_factor_microvolt_per_K": {"300 K": 150, "600 K": 184, "900 K": 192}, "gap_of_these_bands_eV": 2.76}, "ground_state": {"method": "r²SCAN+rVV10", "program": "dft", "energy_above_hull_meV_per_atom": 255, "magnetic_order": "none"}, "notes_on_the_results": {"notes": ["The bands have a gap of 2.76 eV, against a gap of 2.76 eV without spin–orbit coupling.", "The sums count the calculated bands' states within 1.2 eV of the band edges, with BoltzTraP2's limit on the Fermi function's argument (fd._FD_XMAX) set to 60. For the second set, our script finds the mean squared velocity at each energy in bins of 0.005 meV, on up to eight randomly shifted k-meshes.", "BoltzTraP2 interpolated the bands from 684 k-points that symmetry leaves distinct, and misses further points near the edges by about 1 meV. The crystal's lattice planes lie up to 12.4 Å apart, so each k-point near a band edge was put on a line of 16 across the zone, at right angles to those planes. As a check, the sums were repeated with lines of half as many, and with a Fourier series that is smoother from one line to the next, each time with other random shifts. That changes the given tables of Seebeck coefficients and conductivities by 5% or less, with a coefficient's size taken as at least 86 μV/K and at most 500. Any that it changes by over 5%, or doesn't give, is null, as is an axis's coefficient wherever its conductivity is. So is any mass or power factor that rests on one, or itself changes by over 10%, or whose best doping isn't settled.", "The remaining notes are on the crystal's structure and ground state.", "Its volume ends 5% smaller than in the measured structure from which it began. The calculation leaves out thermal and zero-point expansion."]}, "run_times": {"this_property": ["r²SCAN single point (34 atoms, 24 k-points): 18 s on 4 vCPUs (AMD EPYC).", "r²SCAN single point (34 atoms, 80 k-points): 14 s on 16 vCPUs (AMD EPYC).", "r²SCAN single point with band energies, 3 runs (34 atoms, 24 k-points): from 11 s (bands at 32 k-points) to 12 s (bands at 80 k-points) on 16 vCPUs (AMD EPYC), summing to 34 s.", "r²SCAN+SOC single point with band energies, 2 runs (34 atoms, 24 k-points): 22 s (bands at 32 k-points) and 2.4 min (bands at 160 k-points) on 16 vCPUs.", "r²SCAN+SOC single point with band energies, 3 runs (34 atoms, 24 k-points, bands at 178 k-points): 2.2 to 4.3 min each on 16 vCPUs (Intel Xeon), summing to 8.9 min.", "BoltzTraP2, band interpolation and Boltzmann transport, 3 runs (34 atoms, 12 bands): from 9 s (380 irreducible k-points) to 24 s (684 irreducible k-points) on 4 vCPUs, summing to 47 s.", "Together these used 3.4 vCPU-hours."]}}